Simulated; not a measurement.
{"formula": "C16H28N2NiO10S4", "space_group": "P-1", "property": "refractive index and optical absorption", "method": {"name": "r²SCAN+rVV10 by independent particles, moved to HSE06's gap, without excitons, local fields, phonons or spin–orbit coupling", "program": "dft"}, "notes": ["The onsets rest on HSE06's gap, which is too narrow in such crystals, and leave out excitons, which lower a real edge and so take back much of that error, or reverse it. In our two tests, that gap lay 0.3 and 0.4 eV above the measured edge of absorption.", "Coordinates of k are in the reciprocal axes of the conventional cell."], "caution": "Some of these results are doubtful; see the notes after them.", "values": {"refractive_index_at_long_wavelengths": 1.81, "electronic_permittivity": 3.27, "refractive_index_at_589_nm": 1.96, "refractive_index_at_589_nm_by_polarisation": {"at 28° from c": 1.66, "at 50° from b": 1.79, "at 28° from a": 2.36}, "birefringence_at_long_wavelengths": 0.42, "birefringence_at_589_nm": 0.701, "abbe_number": null, "onset_of_direct_absorption_at_1_per_μm_eV": 2.38, "onset_above_band_gap_eV": 0.06, "onset_of_direct_absorption_at_10_per_μm_eV": 2.5, "direct_absorption_at_589_nm_per_μm": 0, "efficiency_of_an_ideal_solar_cell_0.5_μm_thick_by_direct_absorption_percent": 14.1}, "structure": {"cell": {"a": 5.994, "b": 8.304, "c": 12.509, "alpha": 104.06, "beta": 95.77, "gamma": 107.36}, "sites": [["N", "2i", 0.2689, 0.3676, 0.817], ["H", "2i", -0.0112, 0.0568, 0.6724], ["H", "2i", -0.0046, 0.438, 0.7461], ["H", "2i", 0.0092, 0.66, 0.6454], ["H", "2i", 0.0929, 0.7198, 0.1792], ["H", "2i", 0.0966, 0.1335, 0.4963], ["H", "2i", 0.1024, 0.3498, 0.5559], ["H", "2i", 0.2211, 0.8665, 0.3867], ["H", "2i", 0.2146, 0.827, 0.7273], ["H", "2i", 0.306, 0.4666, 0.8924], ["H", "2i", 0.2984, 0.2613, 0.8379], ["H", "2i", 0.3468, 0.7429, 0.5815], ["H", "2i", 0.3809, 0.54, 0.2073], ["H", "2i", 0.414, 0.1671, 0.6496], ["H", "2i", 0.4214, 0.5484, 0.7316], ["Ni", "1a", 0, 0, 0], ["C", "2i", 0.0351, 0.8268, 0.3469], ["C", "2i", 0.017, 0.3191, 0.7613], ["C", "2i", 0.1303, 0.235, 0.5754], ["C", "2i", 0.3036, 0.7607, 0.0247], ["C", "2i", 0.3895, 0.286, 0.6342], ["C", "2i", 0.4303, 0.9316, 0.1188], ["C", "2i", 0.4373, 0.6564, 0.4401], ["C", "2i", 0.4414, 0.4281, 0.7451], ["O", "2i", 0.1804, 0.7167, 0.6685], ["O", "2i", 0.2827, 0.5116, 0.4145], ["O", "2i", 0.3898, 0.6416, 0.0143], ["O", "2i", 0.3836, 0.0559, 0.8216], ["O", "2i", 0.4693, 0.7806, 0.5339], ["S", "2i", 0.0438, 0.7456, 0.9448], ["S", "2i", 0.2998, 0.0911, 0.1366]], "relaxed_in": "r²SCAN+rVV10", "starting_structure": "a measured one from the Crystallography Open Database"}, "ground_state": {"method": "r²SCAN+rVV10", "program": "dft", "energy_above_hull_meV_per_atom": 133, "magnetic_order": "none"}, "notes_on_the_results": {"notes": ["The shift to HSE06's gap, of 1.35 eV, is probably set by d or f levels. It would then be false for the other transitions, and this spectrum far from the real one.", "Every transition is moved up by 1.35 eV, which makes the least direct gap 2.38 eV, as in HSE06. The band gap in HSE06 is 2.32 eV, and without phonons nothing is absorbed between the two.", "The transition across r²SCAN+rVV10's least direct gap, at the zone-boundary point k = (0.5, −0.5, 0), is weak: its Kane energy 2|p|²/m is 0.16 eV, as a mean over polarisations. The first transition at that point whose mean Kane energy is 1 eV or more lies 2.82 eV higher.", "Some polarisation reaches 1 per μm at 2.38 eV, and each has done so by 3.80 eV. But they don't all reach it at once until 4.59 eV.", "Up to 9 eV, the mean ε₂, smoothed by 0.1 eV, has 6 peaks, of which the lowest in energy and the most prominent are 1.7 at 2.6 eV, 3.4 at 5.2 eV, 2.0 at 6.0 eV and 2.1 at 8.7 eV.", "The mean index rises by 0.1759 from 656 to 486 nm, for an Abbe number of 5.5, which doesn't count, since the crystal absorbs at or near those wavelengths.", "Sunlight (AM1.5G) offers 8.7 mA/cm² above the band gap of 2.32 eV, of which a film 500 nm thick on a mirror, with no reflection at its front, absorbs 7.6 by direct transitions. With only the radiative loss of a perfect absorber with that gap, a film's efficiency would be 14.1%. That is as uncertain as the absorption near the edge.", "The shift exceeds the gap that it corrects, so the strength of the absorption near the edge is uncertain.", "If this gap lies between the filled and the empty d levels of Ni, HSE06 may overstate it, since in pyrite it sets such levels over 1 eV farther apart than GW does (Zhang and Jiang, 2021, Front. Chem. 9, 747972). The onsets would then be too high, and the index too low.", "The remaining notes are on the crystal's structure and ground state.", "Its volume ends 6% smaller than in the measured structure from which it began. The calculation leaves out thermal and zero-point expansion.", "In our tests on crystals of molecules, so narrow a gap in r²SCAN+rVV10 was typically 40 to 50% narrower than HSE06's."], "on_the_method": {"known_error": "In our test on pyrite, in which so large a shift was set by d levels, this method put the edge of absorption over 1 eV too high."}}, "run_times": {"this_property": ["HSE06 single point with band energies (61 atoms, 24 k-points, bands at 4 k-points): 69 s on 32 vCPUs (Intel Xeon).", "r²SCAN+rVV10 single point with independent-particle optics (61 atoms, 72 k-points, 249 bands, k·p interpolation between the k-points): 1.9 min on 16 vCPUs (Intel Xeon).", "r²SCAN+rVV10 single point with independent-particle optics (61 atoms, 72 k-points, 1 k-point for the optics, 77 empty bands): 41 s on 16 vCPUs (AMD EPYC).", "Together these used 78 vCPU-minutes."]}}